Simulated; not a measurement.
{"formula": "K2TlSnBr6", "space_group": "P2_1/c", "property": "Mössbauer parameters", "of": {"nucleus": "119Sn"}, "method": {"name": "r²SCAN+rVV10", "program": "dft", "known_error": "In our tests its isomer shifts missed 27 measured ones by 0.12 mm/s on average, and its splittings were typically a quarter off, and too large for tin(II)."}, "notes": ["The parameters are for atoms at rest. Velocities are for the γ ray of 23.87 keV. The splitting has the sign of eQVzz, for the excited level's tabulated quadrupole moment Q of −132 mb (Stone, IAEA, INDC(NDS)-0833, 2021).", "The hyperfine field rests on the calculated magnetic order, leaves out its orbital and dipolar parts, and isn't given as a value. At Sb in Pd₂MnSb it was 15% too large (Phys. Rev. C 13, OSTI 7362589).", "The isomer shift is against CaSnO₃ or SnO₂, from the density at the nucleus by a straight line that is fitted to the measured shifts of 27 sites. How well it ranks similar crystals hasn't been tested.", "Spin–orbit coupling is left out, which can move the gradients at and beside Tl and Sn. In our tests it moved some heavy elements' by next to nothing, and Bi's in Bi₂Se₃ by over half.", "The gradients are those of the magnetic state, whose order, uneven filling of the orbitals or slight distortion can give a site a gradient or an asymmetry that the structure's symmetry forbids.", "The remaining notes are on the crystal's structure and ground state.", "Without a U, r²SCAN+rVV10 can turn an insulating oxide or halide with moments into a metal.", "r²SCAN+rVV10 can give a metal moments that are too large, or that the real one lacks, and can choose the wrong order."], "values": {"sites": {"Sn": {"isomer_shift_mm_per_s": 2.88, "quadrupole_splitting_mm_per_s": -0.12, "Vzz_1e21_V_per_m2": 1.42, "asymmetry": 0.38, "Vzz_axis": "towards a neighbouring Br", "contact_hyperfine_field_T": null}}}, "structure": {"cell": {"a": 7.466, "b": 8.349, "c": 13.527, "beta": 125.52}, "sites": [["K", "4e", 0.2918, 0.0978, 0.7486], ["Tl", "2a", 0, 0, 0], ["Sn", "2d", 0.5, 0, 0.5], ["Br", "4e", 0.1279, 0.0477, 0.2657], ["Br", "4e", 0.2505, 0.6681, 0.0574], ["Br", "4e", 0.4134, 0.2102, 0.0685]], "relaxed_in": "r²SCAN+rVV10", "starting_structure": "a calculated one from the Alexandria database"}, "ground_state": {"method": "r²SCAN+rVV10", "program": "dft", "energy_above_hull_meV_per_atom": 57, "magnetic_order": "antiferromagnetic"}, "notes_on_the_results": {"notes": ["At Sn the calculation gives a contact hyperfine field of size 451.2 T.", "By Löwdin's projections, Sn's valence shell holds 1.60 s and 1.69 p electrons, of which the p orbital along the axis of Vzz holds 0.56 electrons, and the two across it 0.57 each on average. These counts move charge from anions to cations, so they compare only between sites with like neighbours, and to about 0.03 electron. In our tests an imbalance of under 0.2 electron followed the gradient poorly. In a few test crystals an s electron was worth about +3.6 mm/s of shift, and a p electron −0.4."]}, "run_times": {"this_property": ["r²SCAN+rVV10 single point with electric field gradients, 2 runs (40 atoms, spin-polarised): 66 s (48 k-points) and 2.8 min (72 k-points) on 16 vCPUs (Intel Xeon).", "r²SCAN+rVV10 single point (40 atoms, 72 k-points, spin-polarised): 4.8 min on 16 vCPUs (Intel Xeon).", "Together these used 2.3 vCPU-hours."]}}